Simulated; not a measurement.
{"formula": "Tm2Mn3Si5", "space_group": "P4/mnc", "property": "electric field gradients and quadrupole couplings", "method": {"name": "r²SCAN", "program": "our DFT code", "known_error": "In our tests on 74 crystals, none a known magnet or with a U, 83 quadrupole couplings lay typically 10% from the measured ones, but small ones can be far off, and in four salts with nearly degenerate d orbitals Fe's Mössbauer splittings were mostly 1.6 to 3 times too large."}, "notes": ["The gradients are for atoms at rest. Vzz is the tensor's principal value of largest size. A coupling is the size of eQVzz/h, for the isotope's tabulated quadrupole moment Q (Stone, IAEA, INDC(NDS)-0833, 2021). A site's number counts its element's sites in the structure's order.", "In our tests on five metals of lanthanides with 4f in the core, each relaxed in both codes, our DFT code's and VASP's gradients at atoms other than the lanthanide and Pt differed by up to a quarter, and small ones and their asymmetries by more.", "Any hyperfine field from the 4f moments of Tm is left out.", "The remaining notes are on the crystal's structure and ground state.", "Tm is calculated as trivalent, with its 4f electrons held in the core, so their moment and levels are left out. Its PAW file is pslibrary's, regenerated with an added f projector that was set by agreement with VASP.", "r²SCAN can give a metal moments that are too large, or that the real one lacks, and can choose the wrong order."], "caution": "Some of these results are doubtful; see the notes after them.", "values": {"sites": {"Tm": {"Vzz_1e21_V_per_m2": null}, "Mn1": {"Vzz_1e21_V_per_m2": -2.01, "asymmetry": 0.92, "Vzz_axis": "at right angles to c", "isotope": "55Mn", "quadrupole_coupling_size_MHz": 16.1, "highest_NQR_line_MHz": 4.3}, "Mn2": {"Vzz_1e21_V_per_m2": -3.12, "asymmetry": 0.54, "Vzz_axis": "at right angles to c (towards a neighbouring Si)", "isotope": "55Mn", "quadrupole_coupling_size_MHz": 24.9, "highest_NQR_line_MHz": 7.1}, "Si1": {"Vzz_1e21_V_per_m2": 2.82, "asymmetry": 0.0}, "Si2": {"Vzz_1e21_V_per_m2": 3.32, "asymmetry": 0.36}, "Si3": {"Vzz_1e21_V_per_m2": -4.67, "asymmetry": 0.26}}}, "structure": {"cell": {"a": 10.527, "c": 5.439}, "sites": [["Tm", "8h", 0.074, 0.24, 0], ["Mn", "4d", 0, 0.5, 0.25], ["Mn", "8h", 0.3613, 0.6181, 0], ["Si", "4e", 0, 0, 0.2252], ["Si", "8g", 0.1757, 0.6757, 0.25], ["Si", "8h", 0.1829, 0.4779, 0]], "relaxed_in": "r²SCAN", "starting_structure": "a calculated one from the Materials Project"}, "ground_state": {"method": "r²SCAN", "program": "our DFT code", "energy_above_hull_meV_per_atom": 0, "magnetic_order_without_4f_moments": "ferrimagnetic", "kind_of_order_is_decided_in_this_method": false}, "notes_on_the_results": {"notes": ["In 10²¹ V/m², Vzz comes out as +13.7 (asymmetry 0.55) at Tm. That isn't given as a value, since the 4f electrons are frozen as a round shell, which leaves out their own gradient.", "By Löwdin's projections, Mn1's d orbitals hold 6.00 electrons, and dxy + dx²−y² − (dxz + dyz)/2 − dz² is −0.09, with z along the axis of Vzz; Mn2's d orbitals hold 5.95 electrons, and dxy + dx²−y² − (dxz + dyz)/2 − dz² is −0.09, with z along the axis of Vzz. These counts move charge from anions to cations, so they compare only between sites with like neighbours, and to about 0.03 electron. A positive imbalance makes Vzz more positive, but uneven p orbitals, which aren't counted, often outweigh it.", "At Si1, Si2 and Si3, a coarser mesh of k-points may change the gradient by up to a quarter, or by 0.04 × 10²¹ V/m² where it is small.", "The gradients are those of the magnetic state, whose order, uneven filling of the orbitals or slight distortion can give a site a gradient or an asymmetry that the structure's symmetry forbids. Where it makes a site's atoms differ, the largest is given. Vzz runs from −3.12 to −2.89 at Mn2, from +11.7 to +13.7 at Tm, from +2.14 to +2.82 at Si1 and from −4.67 to −4.03 at Si3. An NQR line leaves out the hyperfine field of that order, which would split it.", "Where the asymmetry is near 1, Vzz's sign and axis say little.", "The remaining notes are on the crystal's structure and ground state.", "Learned potentials relaxed some other structures of this formula and put them higher, and DFT didn't calculate them, so one may still be lower.", "The magnetic order is undecided, since the lowest states are too close to rank with confidence.", "In its magnetic order, a distortion shifts atoms by up to 0.06 Å, which is averaged out in the structure that is given."]}, "run_times": {"this_property": ["Our DFT code, r²SCAN single point with electric field gradients, 2 runs (40 atoms, spin-polarised): 89 s (80 k-points) and 1.8 min (160 k-points) on 16 vCPUs (AMD EPYC).", "Our DFT code, r²SCAN single point (40 atoms, 192 k-points, spin-polarised): 3.7 min on 16 vCPUs (AMD EPYC).", "Together these used 1.9 vCPU-hours."]}}